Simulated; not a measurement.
{"material": "amorphous Al₆₉Si₂₆B₅ oxide", "family": "silicate glasses and oxynitrides", "design": {"base": "Al", "second": "B", "second_percent": 5, "third": "Si", "third_percent": 26, "fourth": null, "fourth_percent": 0, "nitrogen": 0}, "nominal_atomic_percent": {"Al": 26.24, "B": 1.9, "O": 61.98, "Si": 9.89}, "method": "The learned potential PET-MAD-S 1.6 cooled 6 melts of about 100 atoms (starting temperature 4100 to 4500 K) at 110 to 120 K/ps, with its pressure corrected to DFT's, to 45% of their starting temperature, and then to 300 K in a few ps. r²SCAN+rVV10 then relaxed each glass's atoms and volume at 0 K. Springs kept the hot anions from pairing. So fast a quench leaves more disorder than a real glass has, and the composition may really crystallise or unmix. VASP then calculated the cells in r²SCAN+rVV10 at one k-point, without spin. A cell counts as relaxed if no force is over 0.15 eV/Å. A learned potential proposes how the ions follow a strain or a field, and directions in which it slides are pinned. That can leave one cell's modulus a fifth too high. The moduli are Voigt's averages, an upper bound. Neighbours are counted within 1.32 times the cation's usual distance to its three nearest anions, and their means are over the cations. The mean bond length averages each kind of bond's median. The formation energy is from the elements' crystals and molecules, whose runs had their own cutoff and k-meshes, with no correction. The electrons' responses are plain r²SCAN's. The spectrum is of independent electrons on a finer mesh, with the empty bands raised by HSE06's shift. Tauc's line is fitted where α is 30,000 to 200,000 per cm, and no gap is given where it ends well below the cells' lowest transitions. The index is at 633 nm, from ε∞ in a finite field, with that spectrum's dispersion.", "check_against_measurements": {"summary": "Against measurements on dense films and bulk glasses of oxides and oxynitrides, this method's mean error, and its root-mean-square error in a change, were: density 1% low and 5% (45 cases); Young's modulus 18% low and 21% (29 cases); index 1% high and 3% (34 cases); dielectric constant κ 3% low and 37% (76 cases); Tauc gap 13% low and 23% (31 cases, and 1 with no value). Over amorphous materials of all sorts, they were 1% high and 2% for 50 bond lengths, and 1% high and 13% for 53 coordination numbers. No formation energy or thermal conductivity was compared.", "properties": {"density": {"bar": "met", "least_change_taken_as_resolved": "12%"}, "Young's modulus": {"bar": "missed, with an error in a change of 21% (23% among films), against a bar of 11% and 64% for predicting no change", "least_change_taken_as_resolved": "26%"}, "refractive index": {"bar": "missed, with an error in a change of 4.1% among films, against a bar of 3.5% and 19% for predicting no change", "least_change_taken_as_resolved": "7%"}, "dielectric constant κ": {"bar": "missed, with an error in a change of 37% (45% among films), against a bar of 15% and 90% for predicting no change", "least_change_taken_as_resolved": "45%"}, "Tauc gap": {"bar": "missed, with an error in a change of 23%, against a bar of 9% and 39% for predicting no change", "least_change_taken_as_resolved": "26%"}, "mean bond length": {"bar": "missed, with an error in a change of 2.7% among films, against a bar of 2% and 22% for predicting no change", "least_change_taken_as_resolved": "4%"}, "mean coordination number": {"bar": "missed, with an error in a change of 13% (15% among films), against a bar of 10% and 69% for predicting no change", "least_change_taken_as_resolved": "17%"}}}, "density_g_per_cm3": {"mean": 2.841, "standard_error": 0.053, "cells": 6}, "youngs_modulus_gpa": {"mean": 121.384, "standard_error": 5.15, "cells": 5}, "refractive_index": {"mean": 1.624, "standard_error": 0.01, "cells": 4}, "static_dielectric_constant": {"mean": 6.876, "standard_error": 0.305, "cells": 4}, "tauc_gap_ev": {"mean": 5.816, "standard_error": 0.041, "cells": 4}, "mean_coordination": {"mean": 4.282, "standard_error": 0.029, "cells": 6}, "mean_bond_length_angstrom": {"mean": 1.745, "standard_error": 0.005, "cells": 6}, "formation_energy_ev_per_atom": {"mean": -3.074, "standard_error": 0.004, "cells": 6}, "reuss_lower_bound_on_youngs_modulus_gpa": 112.509, "neighbours": {"Al": {"O": {"number": 4.455, "median_distance_angstrom": 1.807}}, "B": {"O": {"number": 3.167, "median_distance_angstrom": 1.384}}, "O": {"Al": {"number": 1.878, "median_distance_angstrom": 1.807}, "B": {"number": 0.103, "median_distance_angstrom": 1.384}, "Si": {"number": 0.646, "median_distance_angstrom": 1.624}}, "Si": {"O": {"number": 4.051, "median_distance_angstrom": 1.624}}}, "spectrum": {"note": "Near and below the gap it includes the defect states that so fast a quench leaves.", "photon_energy_ev": [4.8, 5.3, 5.8, 6.3, 6.8, 7.3, 7.8, 8.3, 8.8], "epsilon_2": [0.0, 0.001, 0.017, 0.047, 0.144, 0.261, 0.428, 0.603, 0.796]}, "notes_on_the_results": {"remarks": ["Cell 3 gave no elastic constants. They came out unstable, which this method's noise can cause.", "HSE06's highest filled and lowest empty levels at Γ, which may be a defect's, lie 5.41, 5.82, 5.60, 5.70 eV apart in the cells. It puts the six levels on each side of the gap 1.15 eV further apart, on average, than r²SCAN does.", "Tauc's line is fitted to the cells' mean r²SCAN spectrum of independent electrons, raised by that much, where α is 30,000 to 200,000 cm⁻¹. α first reaches 10,000 cm⁻¹ at 6.35 eV and 100,000 cm⁻¹ at 7.90 eV.", "The cells' own indices are 1.602, 1.643, 1.611, 1.639, and those cells' mean density is 2.905 g/cm³."]}, "run_times": ["melt and quench on the learned potential PET-MAD-S 1.6 (with VASP's single points, to correct its pressure), 6 runs (97 to 100 atoms): 6,374 to 7,388 s each on 4 vCPUs (AMD EPYC).", "r²SCAN+rVV10 relaxation in VASP, 6 runs (97 to 100 atoms): 262 to 506 s each on 16 vCPUs (AMD EPYC).", "r²SCAN response to a field in VASP, 4 runs (97 to 100 atoms): 882 to 935 s each on 16 vCPUs (AMD EPYC).", "r²SCAN+rVV10 force constants in VASP, 4 runs (97 to 100 atoms): 453 to 710 s each on 16 vCPUs (AMD EPYC).", "r²SCAN+rVV10 elastic constants in VASP, 5 runs (97 to 100 atoms): 569 to 1,388 s each on 16 vCPUs (AMD EPYC).", "HSE06 levels in VASP, 4 runs (97 to 100 atoms): 66 to 125 s each on 16 vCPUs (AMD EPYC, Intel Xeon).", "r²SCAN optical spectrum in VASP, 4 runs (97 to 100 atoms): 337 to 687 s each on 16 vCPUs (AMD EPYC).", "r²SCAN+rVV10 elastic constants in VASP, with no result: 743 s on 16 vCPUs (AMD EPYC)."]}